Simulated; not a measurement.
{"material": "amorphous SiO₂/largely crystalline HfO₂ with an oxide layer of 75% In and 25% V", "family": "dipole layers between amorphous silica and largely crystalline hafnia", "design": {"dopant": "In", "codopant": "V", "share": 25}, "added_cations_1e14_per_cm2": {"In": 5.44, "V": 1.81}, "method": "Learned potentials made this structure. NEP89 quenched the two films, and PET-MAD relaxed them, and then, with every mass set to 25 u, melted the middle of the stack at 5000 K, held it at 3200 K for 4.5 ps, cooled it to 1400 K in 9 ps and then to 100 K, and relaxed it. r²SCAN at 500 eV (PAW, Γ point, dipole correction) then relaxed it for up to 12 steps, towards 0.12 eV/Å. Atoms tagged 0 stayed where the potentials put them, and those tagged 2 moved as one body. The undoped stacks' and crystalline oxides' values were calculated beforehand in the DFT code, with the same PAW files. A threshold shift is the vacuum step of a blank, which is the same stack with a layer of HfO₂, less this stack's.", "check_against_measurements": "This method missed its check: for six elements, differences between mean shifts were 0.32 V off, where 0.25 was allowed and predicting no change gives 0.44. That supports a large change's direction, and not its size. The other quantities are unchecked. No measured shift was compared for In. No measured shift was compared for V.", "limits": "There is no silicon channel, gate metal or fixed charge, and the layer was put at the interface by hand. The potentials have no explicit long-range electrostatics. PET-MAD's energies favour large dipoles more than r²SCAN's do, so it probably exaggerates differences between layers. The slab's free faces can set its gap. The melt's height is fixed by an assumed volume for each oxide, which the added thickness mostly repeats.", "note": "This is one small glass. Its step scatters from glass to glass by 0.6 to 1.2 V, depending on the layer, so only the mean of many is a prediction. A state's shares are as the DFT code divides it among the atoms, and another division would give other shares.", "zero_of_the_shifts": "The blank only adds HfO₂ to HfO₂, which should shift nothing, yet its vacuum step lies 0.26 ± 0.05 V from that of the stack with no layer, for an unknown cause. So the zero of these shifts is unsure by about that much, and those from the blank were mostly more negative than the measured ones. This layer's mean shift is negative from the blank and positive from the stack with no layer, so the calculation doesn't show which way it moves a threshold.", "threshold_shift_of_all_cells_V": {"mean": -0.093, "standard_error": 0.066, "cells": 123, "mean_from_the_stack_with_no_layer": 0.174}, "r2SCAN": {"vacuum_step_hafnia_less_silica_eV": -1.339, "slab_gap_eV": 2.708, "highest_filled_state_shares": {"Si": 0.0, "O": 0.96, "Hf": 0.03, "V": 0.0, "In": 0.01}, "lowest_empty_state_shares": {"Si": 0.01, "O": 0.26, "Hf": 0.01, "V": 0.7, "In": 0.02}, "threshold_shift_V": -0.169, "largest_force_left_eV_per_angstrom": 0.221, "dopants": {"In": {"effective_coordination_number": 4.86, "oxygen_bond_angstrom": 2.153, "share_of_its_oxygens_on_Si": 0.28, "share_of_its_oxygens_on_Hf": 0.72}, "V": {"effective_coordination_number": 3.59, "oxygen_bond_angstrom": 1.713, "share_of_its_oxygens_on_Si": 0.22, "share_of_its_oxygens_on_Hf": 0.78}}, "Si_O_Si_bridges": 43, "oxygens_on_one_Si": 10, "O_O_bonds": 0}, "structure_from_the_learned_potentials": {"cell_angstrom": [10.5, 10.5, 29.0], "elements": "Si O O O O O O Si O Si O O Si O Si Si O O O O O O O Si O Si Si Si O Si O O Si O Si O O O Si Si O O O O O O Si Si O O O O O O Si Si O O O O O Si Si O O O O Si O Si O Si O Hf Hf O Hf Hf Hf O O Hf Hf O O Hf Hf O Hf O O O O O O O Hf O Hf Hf O O O Hf O O O O O O Hf O O Hf O O O Hf O O O Hf O O O Hf O Hf O O O O O O O Hf Hf O Hf Hf O O O O O V O V O O O In O O In O In O O O In O In O In O", "tags": "0001010101010001011001101010100111000001011010011110001100101100101111101222212122212212112121222111122122112211111112222221122111212121122121111111111111111111111111", "positions_angstrom": [[4.192, 7.309, 6.232], [10.113, 2.678, 6.908], [5.676, 0.878, 5.11], [4.736, 4.979, 11.852], [7.445, 2.252, 6.615], [4.287, 8.371, 16.547], [2.158, 2.069, 6.386], [5.68, 8.135, 12.078], [2.629, 6.923, 6.004], [1.405, 2.359, 12.51], [1.363, 6.406, 8.332], [2.585, 5.882, 10.6], [7.486, 5.762, 8.566], [6.693, 7.176, 8.453], [5.198, 10.013, 5.929], [8.677, 0.256, 9.777], [8.448, 8.192, 6.365], [7.727, 5.058, 9.978], [9.206, 8.002, 11.914], [10.499, 6.681, 5.965], [5.989, 3.708, 5.242], [3.705, 3.457, 9.975], [0.989, 8.006, 10.491], [3.377, 1.341, 7.182], [0.247, 10.325, 15.353], [1.363, 6.176, 6.705], [10.378, 10.486, 13.81], [5.959, 2.256, 5.992], [6.47, 9.458, 12.504], [1.162, 3.162, 7.068], [6.44, 9.789, 6.95], [1.882, 7.555, 15.127], [1.245, 6.499, 9.93], [10.025, 10.169, 10.508], [8.837, 1.728, 7.212], [5.156, 6.067, 5.872], [8.263, 9.516, 8.768], [6.666, 4.734, 7.612], [5.213, 7.354, 9.07], [0.053, 5.227, 12.135], [4.788, 8.552, 5.326], [6.742, 1.434, 13.462], [4.864, 5.792, 9.434], [4.737, 2.256, 7.092], [7.734, 0.654, 11.048], [1.644, 3.34, 8.624], [6.424, 5.077, 6.018], [7.457, 0.251, 12.616], [4.9, 2.565, 14.906], [2.726, 2.377, 13.463], [0.606, 3.767, 12.444], [8.926, 6.031, 7.883], [8.643, 1.626, 8.82], [3.774, 10.405, 6.598], [3.911, 4.989, 10.454], [8.391, 7.021, 12.903], [4.245, 7.67, 7.829], [7.83, 5.786, 5.517], [5.19, 8.172, 10.497], [1.404, 4.589, 6.381], [0.661, 9.382, 12.832], [10.498, 8.895, 11.423], [8.938, 6.659, 6.372], [8.978, 0.225, 6.6], [0.343, 1.374, 13.147], [2.813, 1.052, 8.679], [0.072, 5.568, 10.557], [2.512, 2.398, 9.618], [1.791, 1.941, 10.981], [1.662, 6.075, 14.456], [6.861, 6.926, 12.21], [8.029, 9.513, 7.158], [2.992, 5.179, 14.544], [9.481, 1.515, 23.464], [4.233, 9.348, 22.362], [0.734, 7.909, 23.887], [5.982, 1.513, 23.464], [4.095, 9.96, 17.79], [9.481, 6.764, 23.462], [4.083, 3.192, 20.302], [2.483, 8.232, 22.07], [7.731, 9.351, 22.366], [2.483, 6.761, 23.46], [5.555, 5.414, 19.109], [0.729, 5.469, 23.829], [0.732, 4.098, 22.361], [9.721, 5.298, 19.719], [7.727, 5.471, 23.836], [2.84, 1.493, 20.107], [4.02, 10.443, 13.42], [7.733, 2.663, 23.89], [9.274, 7.641, 17.32], [5.982, 2.984, 22.074], [4.396, 7.845, 19.281], [7.733, 7.912, 23.89], [4.232, 7.91, 23.888], [7.731, 4.101, 22.364], [3.9, 1.687, 18.228], [10.061, 3.618, 16.286], [5.337, 3.452, 18.849], [8.233, 3.904, 20.12], [2.482, 2.981, 22.069], [4.23, 2.66, 23.888], [4.566, 6.48, 17.484], [7.727, 0.222, 23.838], [9.47, 0.262, 21.879], [4.574, 7.691, 13.2], [9.532, 2.2, 17.674], [0.735, 2.66, 23.888], [2.478, 0.257, 21.878], [3.382, 2.443, 16.299], [10.1, 4.971, 17.804], [8.275, 6.698, 19.752], [7.193, 2.922, 14.884], [3.388, 0.388, 16.115], [0.987, 6.252, 12.98], [6.847, 2.023, 18.873], [0.733, 9.348, 22.362], [9.481, 8.236, 22.074], [5.977, 0.261, 21.878], [0.729, 0.219, 23.831], [4.232, 4.099, 22.361], [2.479, 5.507, 21.877], [1.399, 2.591, 16.384], [8.982, 10.309, 18.288], [5.982, 6.761, 23.463], [5.976, 5.51, 21.876], [7.692, 6.536, 16.308], [0.431, 7.014, 19.4], [0.59, 3.936, 20.307], [4.233, 0.218, 23.834], [1.074, 1.384, 19.293], [5.983, 8.234, 22.075], [2.568, 6.64, 17.965], [9.47, 5.511, 21.877], [6.356, 7.248, 19.876], [9.335, 8.515, 19.329], [9.482, 2.985, 22.074], [2.482, 1.512, 23.461], [2.201, 8.163, 19.465], [4.232, 5.468, 23.833], [4.309, 4.083, 17.242], [7.936, 4.558, 16.219], [0.599, 9.259, 20.271], [3.54, 10.104, 19.822], [7.424, 0.768, 17.851], [6.126, 10.177, 17.945], [4.404, 1.61, 13.342], [8.228, 7.25, 14.479], [1.9, 9.338, 17.892], [8.99, 5.489, 12.614], [3.394, 8.989, 14.75], [8.79, 10.332, 13.44], [9.112, 2.79, 14.743], [0.476, 0.562, 17.278], [4.836, 1.98, 11.859], [6.829, 4.697, 11.654], [6.596, 4.401, 13.619], [7.571, 8.973, 20.248], [6.549, 7.333, 17.844], [9.707, 2.33, 19.798], [5.694, 6.182, 15.764], [4.861, 5.632, 13.922], [0.532, 5.374, 15.43], [0.682, 6.771, 17.079], [7.212, 1.407, 16.324]]}, "structure_after_r2SCAN": {"cell_angstrom": [10.5, 10.5, 29.0], "elements": "Si O O O O O O Si O Si O O Si O Si Si O O O O O O O Si O Si Si Si O Si O O Si O Si O O O Si Si O O O O O O Si Si O O O O O O Si Si O O O O O Si Si O O O O Si O Si O Si O Hf Hf O Hf Hf Hf O O Hf Hf O O Hf Hf O Hf O O O O O O O Hf O Hf Hf O O O Hf O O O O O O Hf O O Hf O O O Hf O O O Hf O O O Hf O Hf O O O O O O O Hf Hf O Hf Hf O O O O O V O V O O O In O O In O In O O O In O In O In O", "tags": "0001010101010001011001101010100111000001011010011110001100101100101111101222212122212212112121222111122122112211111112222221122111212121122121111111111111111111111111", "positions_angstrom": [[4.192, 7.309, 6.232], [10.113, 2.678, 6.908], [5.676, 0.878, 5.11], [4.638, 4.96, 11.777], [7.445, 2.252, 6.615], [4.041, 8.443, 16.165], [2.158, 2.069, 6.386], [5.641, 8.108, 12.008], [2.629, 6.923, 6.004], [1.47, 2.384, 12.528], [1.363, 6.406, 8.332], [2.539, 5.898, 10.568], [7.486, 5.762, 8.566], [6.693, 7.176, 8.453], [5.198, 10.013, 5.929], [8.634, 0.26, 9.761], [8.448, 8.192, 6.365], [7.71, 5.044, 9.968], [9.092, 7.967, 11.864], [10.499, 6.681, 5.965], [5.989, 3.708, 5.242], [3.717, 3.483, 9.857], [0.867, 7.976, 10.44], [3.377, 1.341, 7.182], [0.052, 10.265, 15.277], [1.363, 6.176, 6.705], [10.315, 10.495, 13.72], [5.959, 2.256, 5.992], [6.492, 9.362, 12.498], [1.162, 3.162, 7.068], [6.44, 9.789, 6.95], [1.709, 7.712, 14.801], [1.179, 6.474, 9.91], [9.958, 10.184, 10.526], [8.837, 1.728, 7.212], [5.156, 6.067, 5.872], [8.263, 9.516, 8.768], [6.666, 4.734, 7.612], [5.213, 7.354, 9.07], [-0.022, 5.165, 12.029], [4.788, 8.552, 5.326], [6.561, 1.355, 13.323], [4.849, 5.803, 9.411], [4.737, 2.256, 7.092], [7.603, 0.629, 10.958], [1.644, 3.34, 8.624], [6.424, 5.077, 6.018], [7.372, 0.217, 12.522], [4.92, 2.533, 14.752], [2.793, 2.469, 13.487], [0.607, 3.751, 12.408], [8.926, 6.031, 7.883], [8.643, 1.626, 8.82], [3.774, 10.405, 6.598], [3.848, 5.003, 10.377], [8.295, 6.913, 12.809], [4.245, 7.67, 7.829], [7.83, 5.786, 5.517], [5.18, 8.225, 10.438], [1.404, 4.589, 6.381], [0.579, 9.361, 12.773], [10.388, 8.857, 11.385], [8.938, 6.659, 6.372], [8.978, 0.225, 6.6], [0.45, 1.36, 13.176], [2.813, 1.052, 8.679], [0.027, 5.473, 10.446], [2.527, 2.4, 9.604], [1.878, 1.96, 11.006], [1.578, 6.176, 14.255], [6.754, 6.843, 12.147], [8.029, 9.513, 7.158], [2.913, 5.311, 14.411], [9.153, 1.786, 22.934], [3.905, 9.619, 21.833], [0.406, 8.18, 23.357], [5.654, 1.784, 22.934], [3.79, 10.031, 17.42], [9.153, 7.035, 22.932], [3.844, 3.386, 19.775], [2.155, 8.503, 21.54], [7.403, 9.622, 21.836], [2.154, 7.032, 22.93], [5.296, 5.598, 18.671], [0.401, 5.74, 23.299], [0.404, 4.369, 21.831], [9.302, 5.449, 19.17], [7.399, 5.742, 23.306], [2.656, 1.677, 19.607], [3.986, 10.532, 12.973], [7.405, 2.934, 23.36], [9.038, 8.067, 17.036], [5.654, 3.255, 21.544], [4.064, 7.958, 18.863], [7.405, 8.183, 23.36], [3.903, 8.18, 23.358], [7.403, 4.372, 21.834], [3.579, 1.708, 17.748], [9.915, 3.83, 15.982], [5.191, 3.662, 18.383], [7.799, 4.092, 19.654], [2.154, 3.252, 21.539], [3.902, 2.931, 23.358], [4.259, 6.595, 17.08], [7.399, 0.493, 23.308], [9.142, 0.533, 21.349], [4.444, 7.727, 13.033], [9.39, 2.556, 17.394], [0.406, 2.931, 23.358], [2.15, 0.528, 21.348], [3.147, 2.526, 15.818], [9.316, 5.504, 17.146], [7.949, 6.906, 19.382], [7.05, 2.962, 14.842], [3.154, 0.433, 15.651], [0.893, 6.27, 12.785], [6.568, 2.101, 18.347], [0.405, 9.619, 21.832], [9.153, 8.507, 21.545], [5.649, 0.532, 21.348], [0.401, 0.49, 23.301], [3.904, 4.37, 21.831], [2.151, 5.778, 21.347], [1.167, 2.716, 16.032], [8.801, 10.648, 18.153], [5.654, 7.032, 22.933], [5.648, 5.781, 21.346], [7.522, 6.502, 16.237], [0.121, 7.106, 19.03], [0.188, 4.14, 19.765], [3.904, 0.489, 23.304], [0.839, 1.552, 18.934], [5.655, 8.505, 21.545], [2.244, 6.72, 17.586], [9.142, 5.782, 21.347], [6.032, 7.46, 19.477], [9.069, 8.695, 18.998], [9.154, 3.256, 21.545], [2.154, 1.783, 22.931], [1.922, 8.171, 19.129], [3.904, 5.738, 23.303], [4.054, 4.148, 16.844], [7.298, 4.389, 16.205], [0.348, 9.433, 19.794], [3.409, 10.258, 19.496], [7.157, 0.727, 17.532], [5.826, 10.194, 17.53], [4.567, 1.622, 13.127], [8.189, 7.092, 14.396], [1.696, 9.382, 17.55], [8.924, 5.412, 12.492], [3.238, 9.127, 14.363], [8.75, 10.442, 13.297], [8.991, 3.057, 14.478], [0.253, 0.8, 17.024], [4.899, 2.2, 11.677], [6.689, 4.488, 11.516], [6.524, 4.354, 13.48], [7.239, 9.221, 19.762], [6.289, 7.517, 17.481], [9.352, 2.377, 19.46], [5.564, 6.258, 15.515], [4.802, 5.648, 13.744], [0.463, 5.538, 15.26], [0.434, 7.282, 16.612], [7.337, 1.175, 15.945]]}, "run_times": ["melt and quench of 2 cells with the learned potential PET-MAD, 64 runs (166 atoms): 2,128 to 5,548 s each on 4 vCPUs (AMD EPYC, Intel Xeon).", "r²SCAN relaxation, 127 runs (166 atoms): 118 to 1,987 s each on 16 vCPUs (AMD EPYC, Intel Xeon).", "HSE06 single point, 4 runs (166 atoms): 522 to 996 s each on 16 vCPUs (AMD EPYC, Intel Xeon)."]}